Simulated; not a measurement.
{"formula": "C22H34Co2N2O20", "space_group": "P-1", "property": "band gap", "method": {"name": "HSE06, without phonons or spin–orbit coupling", "program": "dft", "known_error": "In our tests on 44 magnetic insulators of 3d metals, HSE06 missed the measured gap, mostly an edge of absorption, by 0.7 eV on average, and was usually too wide."}, "notes": ["The least direct gap is taken within one spin.", "Excitations within a partly filled d shell can absorb light far below this gap.", "Coordinates of k are in the reciprocal axes of the conventional cell.", "The remaining notes are on the crystal's structure and ground state.", "r²SCAN+rVV10 can choose the wrong magnetic order, or give one to a crystal that really has none."], "caution": "The crystal's structure or ground state is in some doubt; see the notes after the results.", "structure": {"cell": {"a": 6.998, "b": 10.378, "c": 10.466, "alpha": 111.11, "beta": 102.1, "gamma": 89.98}, "sites": [["N", "2i", 0.0184, 0.1439, 0.5186], ["H", "2i", 0.0413, 0.7739, 0.506], ["H", "2i", 0.0893, 0.9916, 0.6898], ["H", "2i", 0.0864, 0.3338, 0.8249], ["H", "2i", 0.1343, 0.8269, 0.3207], ["H", "2i", 0.1559, 0.1791, 0.5886], ["H", "2i", 0.1573, 0.0761, 0.349], ["H", "2i", 0.1616, 0.2959, 0.3073], ["H", "2i", 0.2636, 0.9329, 0.493], ["H", "2i", 0.2649, 0.8332, 0.9059], ["H", "2i", 0.2675, 0.681, 0.6481], ["H", "2i", 0.2917, 0.334, 0.4647], ["H", "2i", 0.3188, 0.977, 0.899], ["H", "2i", 0.3245, 0.6509, 0.4972], ["H", "2i", 0.3291, 0.4446, 0.2653], ["H", "2i", 0.4107, 0.7252, 0.0619], ["H", "2i", 0.4278, 0.9748, 0.1335], ["H", "2i", 0.4378, 0.0901, 0.7691], ["Co", "1a", 0, 0, 0], ["Co", "1g", 0, 0.5, 0.5], ["C", "2i", 0.0493, 0.0341, 0.388], ["C", "2i", 0.1215, 0.9086, 0.4184], ["C", "2i", 0.1197, 0.2358, 0.0307], ["C", "2i", 0.1671, 0.4073, 0.9241], ["C", "2i", 0.1978, 0.3737, 0.0435], ["C", "2i", 0.2081, 0.5656, 0.7992], ["C", "2i", 0.2402, 0.5345, 0.9305], ["C", "2i", 0.3017, 0.4694, 0.1715], ["C", "2i", 0.347, 0.6285, 0.058], ["C", "2i", 0.3774, 0.5969, 0.1791], ["C", "2i", 0.4938, 0.3081, 0.6855], ["O", "2i", 0.0245, 0.1521, 0.913], ["O", "2i", 0.1078, 0.4756, 0.6884], ["O", "2i", 0.148, 0.1988, 0.1363], ["O", "2i", 0.163, 0.3419, 0.4078], ["O", "2i", 0.2155, 0.66, 0.5458], ["O", "2i", 0.2598, 0.9348, 0.9551], ["O", "2i", 0.2844, 0.679, 0.8056], ["O", "2i", 0.3889, 0.2104, 0.688], ["O", "2i", 0.4495, 0.0089, 0.7965], ["O", "2i", 0.4924, 0.3337, 0.5761]], "relaxed_in": "r²SCAN+rVV10", "starting_structure": "a measured one from the Crystallography Open Database"}, "values": {"band_gap_eV": 3.75, "gap_type": "between opposite spins", "valence_top_at": "zone-boundary point k = (0.5, 0.5, −0.5)", "conduction_bottom_at": "zone-boundary point k = (0.5, 0, 0)", "least_direct_gap_eV": 3.78, "least_direct_gap_at": "zone-boundary point k = (0.5, 0, 0)"}, "ground_state": {"method": "r²SCAN+rVV10", "program": "dft", "energy_above_hull_meV_per_atom": 109, "band_gap_eV": 1.69, "magnetic_order": "ferromagnetic", "kind_of_order_is_decided_in_this_method": false}, "notes_on_the_results": {"notes": ["The valence top is in the minority spin, and the conduction bottom in the other.", "The remaining notes are on the crystal's structure and ground state.", "The magnetic order is undecided, since the lowest states are too close to rank with confidence."]}, "run_times": {"this_property": ["HSE06 single point with band energies (80 atoms, 12 k-points, bands at 6 k-points, spin-polarised): 1.7 min on 32 vCPUs (AMD EPYC)."]}}